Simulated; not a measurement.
{"formula": "Mg2ZrIr", "space_group": "F-43m", "property": "optical response and colour of a metal", "method": {"name": "r²SCAN", "program": "dft", "known_error": "In our tests on 21 metals, its reflectance near 633 nm missed the measured one by 4 percentage points in the median, but by 19 to 28 in copper, TiN and AuAl₂, and in an earlier test by 38 in VN."}, "notes": ["The spectrum is that of independent particles, without local fields or spin–orbit coupling. The free electrons' damping isn't calculated, but taken as 0.1 eV. The transitions between bands are smeared by 0.1 eV, and their lifetimes, which would smooth peaks and dips, are left out.", "A reflectance is a flat surface's at normal incidence, and the colour is that of its mirror reflection in daylight. They and ε are means over polarisations. The film is free-standing and has that mean ε, and the sunlight is AM1.5G. The sphere is far smaller than the wavelength, and a value for a range is a mean over photon energy.", "These are the figures of the magnetic order that is given, and can change much with that order. The plasma energy and colour can be far off if the moments are false.", "The lowest plasmon is taken as the first energy at which ε₁ rises through zero with an ε₂ under 2, or under 5 if that zero is sharp. The strongest peak of energy loss can lie far higher. Over 8 eV ε₁ often grazes zero, so the plasmon can be many eV wide, and another zero could have counted. Its energy hasn't been tested against measurement."], "caution": "The crystal's structure or ground state is in some doubt; see the notes after the results.", "values": {"unscreened_plasma_energy_of_free_electrons_eV": 2.86, "lowest_plasmon_eV": 13.5, "interband_onset_eV": null, "reflectance_percent": {"450 nm": 60, "550 nm": 55, "633 nm": 49, "650 nm": 48}, "permittivity_at_633_nm": {"ε1": 21, "ε2": 19}, "interband_ε2": {"0.5 eV": 34, "0.75 eV": 22, "1 eV": 11, "1.25 eV": 6.9, "1.5 eV": 10, "2 eV": 21, "3 eV": 16, "5 eV": 9.5}, "colour_CIELAB": {"L*": 79, "a*": -2, "b*": -5, "C*": 5}, "sunlight_absorbed_by_an_opaque_piece_percent": 51, "daylight_through_a_10_nm_film_percent": 15, "absorption_of_a_small_sphere_in_water_um2_per_um3": {"400 to 700 nm": 9.6, "700 to 1350 nm": 4.5}, "mean_interband_ε2_from_800_to_2500_nm": 15}, "structure": {"cell": {"a": 6.577}, "sites": [["Mg", "4a", 0, 0, 0], ["Mg", "4c", 0.25, 0.25, 0.25], ["Zr", "4b", 0.5, 0.5, 0.5], ["Ir", "4d", 0.75, 0.75, 0.75]], "relaxed_in": "r²SCAN", "starting_structure": "a calculated one from the Open Quantum Materials Database"}, "ground_state": {"method": "r²SCAN", "program": "dft", "energy_above_hull_meV_per_atom": 87, "magnetic_order": "ferromagnetic", "kind_of_order_is_decided_in_this_method": false}, "notes_on_the_results": {"notes": ["The mean ε₁ first rises through zero at 0.95 eV, but with an ε₂ of 14 that is too damped to count as a plasmon. The lowest zero that is sharp, or has little loss, is the plasmon at 13.50 eV.", "Up to 8 eV, the mean ε₂ of the transitions between bands has local peaks of 30 at 2.4 eV and 16 at 4.4 eV. It is already over 1 at 0.3 eV, the lowest energy that is looked at, so no onset is given. A clear window, in which it stays under 1 just above the plasmon, is looked for only where the plasmon lies under 5 eV.", "Between 0.5 and 5 eV, a small sphere of it in water absorbs with its most prominent peak at 3.60 eV, where its cross-section for each volume is 38 μm² per μm³ and ε is 0.05 + 8.6i. By 5 eV that cross-section has risen further, to 56. The sphere's plasmon needs ε₁ near −3.5 and a small ε₂.", "The remaining notes are on the crystal's structure and ground state.", "The magnetic order is undecided, since the lowest states are too close to rank with confidence. DFT often gives a metal weak moments that the real one lacks, so this one's may not be real.", "The moments vanish in a run with spin–orbit coupling, so the magnetic order that is given may exist only without it."]}, "run_times": {"this_property": ["r²SCAN single point with independent-particle optics (4 atoms, 14×14×14 k-mesh, 57 bands, k·p interpolation between the k-points, spin-polarised): 58 s on 4 vCPUs (Intel Xeon)."]}}